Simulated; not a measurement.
{"formula": "Ba2Zn(BO3)2", "space_group": "C2/m", "property": "electric field gradients and quadrupole couplings", "method": {"name": "r²SCAN", "program": "dft", "known_error": "In our tests on 74 crystals, 83 quadrupole couplings of various elements lay typically 10% from the measured ones, and within 25% four times in five, though small ones can be far off."}, "notes": ["The gradients are for atoms at rest. Vzz is the tensor's principal value of largest size. A coupling is the size of eQVzz/h, for the isotope's tabulated quadrupole moment Q (Stone, IAEA, INDC(NDS)-0833, 2021). A site's number counts its element's sites in the structure's order.", "The remaining notes are on the crystal's structure and ground state.", "The gap in r²SCAN is typically 20 to 30% too narrow, by our tests."], "caution": "The crystal's structure or ground state is in some doubt; see the notes after the results.", "structure": {"cell": {"a": 9.507, "b": 5.258, "c": 6.246, "beta": 117.12}, "sites": [["Ba", "4i", 0.2132, 0, 0.6782], ["Zn", "2a", 0, 0, 0], ["B", "4i", 0.4292, 0, 0.2275], ["O", "4i", 0.2743, 0, 0.1883], ["O", "8j", 0.0084, 0.2721, 0.247]], "relaxed_in": "r²SCAN", "starting_structure": "a calculated one from the Alexandria database"}, "values": {"sites": {"Ba": {"Vzz_1e21_V_per_m2": 14.4, "asymmetry": 0.13, "isotope": "137Ba", "quadrupole_coupling_size_MHz": 82.0, "highest_NQR_line_MHz": 41.1}, "Zn": {"Vzz_1e21_V_per_m2": 7.21, "asymmetry": 0.01, "isotope": "67Zn", "quadrupole_coupling_size_MHz": 21.3, "highest_NQR_line_MHz": 6.38}, "B": {"Vzz_1e21_V_per_m2": 2.62, "asymmetry": 0.06, "Vzz_axis": "at 89° to its shortest bond (to O)", "isotope": "11B", "quadrupole_coupling_size_MHz": 2.57, "highest_NQR_line_MHz": 1.29}, "O1": {"Vzz_1e21_V_per_m2": -7.29, "asymmetry": 0.64, "isotope": "17O", "quadrupole_coupling_size_MHz": 4.51, "highest_NQR_line_MHz": 1.27}, "O2": {"Vzz_1e21_V_per_m2": -7.23, "asymmetry": 0.76, "isotope": "17O", "quadrupole_coupling_size_MHz": 4.48, "highest_NQR_line_MHz": 1.23}}}, "ground_state": {"method": "r²SCAN", "program": "dft", "energy_above_hull_meV_per_atom": 19, "magnetic_order": "none"}, "notes_on_the_results": {"notes": ["By Löwdin's projections, B's p orbital along the axis of Vzz holds 0.56 electrons, and the two across it 0.65 each on average. These counts move charge from anions to cations, so they compare only between sites with like neighbours, and to about 0.03 electron. In our tests an imbalance of under 0.2 electron followed the gradient poorly.", "The remaining notes are on the crystal's structure and ground state.", "The crystal lies 19 meV per atom above another structure of this formula, in space group Pca2_1."]}, "run_times": {"this_property": ["r²SCAN single point with electric field gradients (11 atoms, 288 k-points): 13 s on 4 vCPUs (AMD EPYC).", "r²SCAN single point (11 atoms, 288 k-points): 15 s on 4 vCPUs (AMD EPYC).", "Together these used 1.9 vCPU-minutes."]}}